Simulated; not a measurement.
{"formula": "CsKPbCl4", "space_group": "I4mm", "property": "relaxed structure and formation energy", "method": {"name": "r²SCAN+rVV10", "program": "dft"}, "notes": ["A learned potential took the relaxation's first steps, and DFT finished it. No distortion of lower symmetry was looked for, except any that an order of spins or orbitals brings, so the crystal may be unstable against one.", "The values with spin–orbit coupling rest on a further run, with no atom moved. All the others leave it out. In our tests on four compounds of Pb, formation energies lay 0.12 eV per atom below measured enthalpies on average without the coupling, and 0.03 below with it.", "The hull is built from a list of measured and predicted phases of these elements, in the same method. Most of those were relaxed by a learned potential and then loosely by DFT, which in a few left the potential's cell as it was.", "Without spin–orbit coupling, which lowers free atoms of Tl, Pb, Bi and Po, the cohesive energy is too high.", "A label such as Cl1 counts that element's sites, in the structure's order.", "The formation energy is relative to bcc Cs, bcc K, fcc Pb and Cl₂ molecules.", "Our list of phases has no other structure of this formula, so none was compared.", "Without spin–orbit coupling, the gap in r²SCAN+rVV10 of a halide of Tl or Pb is typically about 10% too narrow.", "With spin–orbit coupling a gap in r²SCAN+rVV10 is usually too narrow, so it needn't be nearer the real one than the gap without."], "structure": {"cell": {"a": 5.559, "c": 16.591}, "sites": [["Cs", "2a", 0, 0, 0], ["K", "2a", 0, 0, 0.276], ["Pb", "2a", 0, 0, 0.6369], ["Cl", "2a", 0, 0, 0.4603], ["Cl", "2a", 0, 0, 0.8035], ["Cl", "4b", 0, 0.5, 0.1507]], "relaxed_in": "r²SCAN+rVV10", "before_relaxation": {"source": "a calculated one from the Alexandria database", "space_group": "I4mm", "cell": {"a": 5.678, "c": 16.896}, "sites": [["Cs", "2a", 0, 0, 0], ["K", "2a", 0, 0, 0.281], ["Pb", "2a", 0, 0, 0.6404], ["Cl", "2a", 0, 0, 0.4646], ["Cl", "2a", 0, 0, 0.8054], ["Cl", "4b", 0, 0.5, 0.1509]]}}, "values": {"formation_energy_eV_per_atom": -1.883, "energy_above_hull_meV_per_atom": 83, "cohesive_energy_eV_per_atom": 3.32, "band_gap_eV": 3.05, "gap_is_direct": true, "least_direct_gap_eV": 3.05, "density_g_per_cm3": 3.37, "volume_Å3_per_atom": 36.62, "magnetic_order": "none", "formation_energy_with_spin_orbit_eV_per_atom": -1.841, "band_gap_with_spin_orbit_eV": 2.14, "least_direct_gap_with_spin_orbit_eV": 2.14, "dimensions_of_bonding": 3, "is_polar": true, "nearest_neighbours_Å": {"Pb–Cl": 2.76, "K–Cl": 3.06, "Cs–Cl": 3.26}, "neighbours": {"Cs": "9 Cl (1 at 3.26, 4 at 3.74 and 4 at 3.99 Å)", "K": "5 Cl (1 at 3.06 and 4 at 3.47 Å) [4 more Cl at 3.96 Å]", "Pb": "6 Cl (1 at 2.76, 4 at 2.79 and 1 at 2.93 Å) [PbCl₆ octahedron, angles 85 to 95°]", "Cl1": "1 Pb at 2.93 Å, 1 K at 3.06 Å and 4 Cs at 3.99 Å", "Cl2": "1 Pb at 2.76 Å and 1 Cs at 3.26 Å", "Cl3": "2 Pb at 2.79 Å (171° apart), 2 K at 3.47 Å and 2 Cs at 3.74 Å"}, "lowest_mixture_of_other_formulas": [{"formula": "K3PbCl5", "space_group": "Pnma", "share_of_atoms": 0.429, "formation_energy_eV_per_atom": -2.026, "structure_is_by_analogy": true}, {"formula": "Cs4PbCl6", "space_group": "R-3c", "share_of_atoms": 0.299, "formation_energy_eV_per_atom": -2.113, "structure_is_from": "the Materials Project"}, {"formula": "CsPb2Cl5", "space_group": "I4/mcm", "share_of_atoms": 0.272, "formation_energy_eV_per_atom": -1.71, "structure_is_from": "the Materials Project"}], "energy_above_that_mixture_meV_per_atom": 83}, "notes_on_the_results": {"notes": ["Through its 6 Cl, Pb shares corners with 4 Pb (Pb–Cl–Pb 171°). That count leaves out Cs and K.", "No moments survive from a start with parallel spins.", "The band gap is direct, at the zone-boundary point k = (0.5, 0.5, 0). Here k is in the reciprocal axes of the conventional cell."], "on_the_method": {"known_error": "On compounds with a large volume per atom in our tests, it missed measured formation enthalpies by 0.06 eV per atom and volumes by 1.7% on average. Its competing phases and elements may have used any of our builds. Put on one zero, their energies agreed within 0.13 meV per atom in nine of ten, but about one magnetic run in fifty ended in another state."}}, "run_times": {"relaxation_and_ground_state": ["The learned potential PET-MAD, first guess at the structure, which DFT may not use (7 atoms): 11 s on 4 vCPUs (Intel Xeon).", "r²SCAN+rVV10 single point, 2 runs (7 atoms, 32 k-points): 7 s (spin-polarised) and 10 s on 4 vCPUs (Intel Xeon).", "r²SCAN+rVV10 relaxation (7 atoms, 32 k-points, 7 steps): 23 s on 4 vCPUs (Intel Xeon).", "r²SCAN+rVV10 relaxation (7 atoms, 147 k-points, 6 steps): 10 s on 16 vCPUs (Intel Xeon).", "r²SCAN+rVV10 single point with band energies, 4 runs (7 atoms, 32 k-points): from 11 s (bands at 6 k-points) to 24 s (bands at 51 k-points) on 4 vCPUs (Intel Xeon), summing to 61 s.", "r²SCAN+rVV10+SOC single point with band energies (7 atoms, 32 k-points, bands at 7 k-points): 22 s on 4 vCPUs (Intel Xeon).", "r²SCAN+rVV10+SOC single point with band energies (7 atoms, 32 k-points, with a search for the band edges over many further k-points): 20 s on 16 vCPUs (Intel Xeon).", "Together these used 17 vCPU-minutes."]}}